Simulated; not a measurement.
{"formula": "AgCu2VSe4", "space_group": "P-42m", "property": "spin–orbit splittings at the band edges", "method": {"name": "r²SCAN with spin–orbit coupling", "program": "dft", "known_error": "In our tests on 11 semiconductors with no atom heavier than tellurium, r²SCAN's split-off energies were typically 5% under the measured ones (in Carrier and Wei, arXiv:cond-mat/0403409), while its gaps are usually too narrow, and its spin splittings have had only one test against measurement (Sakano et al., arXiv:1205.3005)."}, "notes": ["The bands, and so the gap, were made self-consistent with spin–orbit coupling, with no atom moved.", "The remaining notes are on the crystal's structure and ground state.", "r²SCAN puts Cu's and Ag's filled d levels too high, so such a compound's gap is typically 0.6 to 1.1 eV too narrow, and can close."], "values": {"r²SCAN_gap_without_the_coupling_eV": 0.86, "r²SCAN_gap_with_the_coupling_eV": 0.84, "valence_top_at": "A", "conduction_bottom_at": "Z", "valence_spin_splitting_meV": 0, "valence_spin_splitting_coefficient_α_eV_Å": "under 0.05", "conduction_spin_splitting_meV": 0, "conduction_spin_splitting_coefficient_α_eV_Å": "under 0.05"}, "structure": {"cell": {"a": 5.614, "c": 6.082}, "sites": [["Ag", "1a", 0, 0, 0], ["Cu", "2f", 0.5, 0, 0.5], ["V", "1c", 0, 0, 0.5], ["Se", "4n", 0.2466, 0.2466, 0.2834]], "relaxed_in": "r²SCAN", "starting_structure": "a calculated one, made by putting other elements into a structure from the Materials Project or the Crystallography Open Database and relaxing it with the learned potential PET-OMat"}, "ground_state": {"method": "r²SCAN", "program": "dft", "energy_above_hull_meV_per_atom": 0, "magnetic_order": "none"}, "notes_on_the_results": {"notes": ["Without the coupling, the valence edge at A has three levels within 169 meV. With it, the second pair of levels there lies 32 meV lower than the first, and the third 193 meV lower. The closest fit to one threefold level has a split-off energy of 57 meV. That doesn't count as a value, since unrelated levels can fit an energy so far under their spread by chance.", "Without the coupling, the conduction edge isn't a threefold level that lies clear of the other bands, so it gets no split-off energy.", "Spins at the valence edge: the band's two branches lie within 1 meV of each other. Near A they have no splitting that is linear in k, or one with a coefficient under 0.05 eV Å. The fit gives about 0.044, which is too small to be resolved here.", "Spins at the conduction edge: the band's two branches lie within 1 meV of each other. Near Z they have no splitting that is linear in k, or one with a coefficient under 0.05 eV Å. The fit gives about 0.026, which is too small to be resolved here."]}, "run_times": {"this_property": ["r²SCAN+SOC single point with band energies (8 atoms, 5×5×5 k-mesh, with a search for the band edges over many further k-points): 32 s on 16 vCPUs (AMD EPYC)."]}}